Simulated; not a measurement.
{"formula": "SrAg2F8", "space_group": "I422", "property": "infrared spectrum", "method": {"name": "r²SCAN, from the harmonic vibrations at Γ and the Born charges", "program": "dft", "known_error": "In our tests of r²SCAN on 200 measured infrared and Raman lines of 41 crystals, half of the frequencies were within 1.6% and nine in ten within 7%, soft ones worst, but no intensity was compared with a measurement."}, "notes": ["By symmetry, the optical modes are 3A1 + 4B1 + 3B2, seen in Raman spectra alone; 4A2, seen in infrared spectra alone; and 8E, seen in both Raman and infrared spectra.", "Only a few kinds of bond are examined in naming a mode's motion, so it may also stretch others.", "The lines are at their harmonic, transverse frequencies. Stability away from Γ wasn't calculated. Intensities are areas, averaged over directions and for a mole of the formula as it's written. A relative one has the largest as 100, and is null where symmetry forbids the line. Brackets give the direction of the field that is absorbed. Only the main shares of the kinetic energy are given.", "The remaining notes are on the crystal's structure and ground state.", "In our tests on oxides and fluorides of Cu or Ag that is beyond divalent, the gap in r²SCAN was typically 45 to 65% narrower than HSE06's, which may itself be too wide."], "structure": {"cell": {"a": 5.582, "c": 11.26}, "sites": [["Ag", "4d", 0, 0.5, 0.25], ["Sr", "2a", 0, 0, 0], ["F", "16k", 0.1703, 0.3194, 0.8684]], "relaxed_in": "r²SCAN", "starting_structure": "a calculated one, made by putting other elements into a structure from the Materials Project or the Crystallography Open Database and relaxing it with the learned potential PET-OMat"}, "values": {"infrared_active_lines": 12, "strongest_line_cm-1": 578, "its_intensity_km_per_mol": 638, "total_intensity_km_per_mol": 1836, "highest_polar_longitudinal_frequency_cm-1": 631, "lines": [{"frequency_cm-1": 39, "symmetry": "B1", "relative_intensity": null, "raman_active": true, "kinetic_energy": "F 52%, Ag 48%", "motion": "shifts AgF₄ groups"}, {"frequency_cm-1": 51, "symmetry": "E (⊥ c)", "relative_intensity": 0, "raman_active": true, "kinetic_energy": "F 94%", "motion": "turns AgF₄ groups"}, {"frequency_cm-1": 102, "symmetry": "E (⊥ c)", "relative_intensity": 9, "raman_active": true, "kinetic_energy": "Ag 64%, F 31%", "motion": "shifts AgF₄ groups"}, {"frequency_cm-1": 139, "symmetry": "A2 (∥ c)", "relative_intensity": 12, "raman_active": false, "kinetic_energy": "Sr 60%, F 33%"}, {"frequency_cm-1": 141, "symmetry": "E (⊥ c)", "relative_intensity": 4, "raman_active": true, "kinetic_energy": "Sr 61%, Ag 32%"}, {"frequency_cm-1": 148, "symmetry": "B1", "relative_intensity": null, "raman_active": true, "kinetic_energy": "F 89%", "motion": "turns AgF₄ groups"}, {"frequency_cm-1": 169, "symmetry": "E (⊥ c)", "relative_intensity": 8, "raman_active": true, "kinetic_energy": "F 97%", "motion": "turns AgF₄ groups"}, {"frequency_cm-1": 194, "symmetry": "B2", "relative_intensity": null, "raman_active": true, "kinetic_energy": "F 100%", "motion": "bends AgF₄ groups"}, {"frequency_cm-1": 219, "symmetry": "A2 (∥ c)", "relative_intensity": 0, "raman_active": false, "kinetic_energy": "F 83%, Ag 15%", "motion": "bends AgF₄ groups"}, {"frequency_cm-1": 226, "symmetry": "A1", "relative_intensity": null, "raman_active": true, "kinetic_energy": "F 100%", "motion": "bends AgF₄ groups"}, {"frequency_cm-1": 227, "symmetry": "A2 (∥ c)", "relative_intensity": 20, "raman_active": false, "kinetic_energy": "F 80%, Sr 19%", "motion": "turns AgF₄ groups"}, {"frequency_cm-1": 240, "symmetry": "B2", "relative_intensity": null, "raman_active": true, "kinetic_energy": "F 100%", "motion": "bends AgF₄ groups"}, {"frequency_cm-1": 248, "symmetry": "E (⊥ c)", "relative_intensity": 29, "raman_active": true, "kinetic_energy": "F 80%, Ag 18%", "motion": "bends AgF₄ groups"}, {"frequency_cm-1": 255, "symmetry": "B1", "relative_intensity": null, "raman_active": true, "kinetic_energy": "F 86%", "motion": "bends AgF₄ groups"}, {"frequency_cm-1": 265, "symmetry": "A1", "relative_intensity": null, "raman_active": true, "kinetic_energy": "F 100%", "motion": "bends AgF₄ groups"}, {"frequency_cm-1": 266, "symmetry": "E (⊥ c)", "relative_intensity": 21, "raman_active": true, "kinetic_energy": "F 86%", "motion": "bends AgF₄ groups"}, {"frequency_cm-1": 480, "symmetry": "E (⊥ c)", "relative_intensity": 5, "raman_active": true, "kinetic_energy": "F 100%", "motion": "stretches Ag–F antisymmetrically"}, {"frequency_cm-1": 529, "symmetry": "A1", "relative_intensity": null, "raman_active": true, "kinetic_energy": "F 100%", "motion": "stretches Ag–F symmetrically"}, {"frequency_cm-1": 535, "symmetry": "B2", "relative_intensity": null, "raman_active": true, "kinetic_energy": "F 100%", "motion": "stretches Ag–F symmetrically"}, {"frequency_cm-1": 572, "symmetry": "B1", "relative_intensity": null, "raman_active": true, "kinetic_energy": "F 74%, Ag 26%", "motion": "stretches Ag–F antisymmetrically"}, {"frequency_cm-1": 578, "symmetry": "E (⊥ c)", "relative_intensity": 100, "raman_active": true, "kinetic_energy": "F 72%, Ag 28%", "motion": "stretches Ag–F antisymmetrically"}, {"frequency_cm-1": 583, "symmetry": "A2 (∥ c)", "relative_intensity": 79, "raman_active": false, "kinetic_energy": "F 70%, Ag 30%", "motion": "stretches Ag–F antisymmetrically"}]}, "ground_state": {"method": "r²SCAN", "program": "dft", "energy_above_hull_meV_per_atom": 0, "magnetic_order": "none"}, "notes_on_the_results": {"notes": ["The Born charges, as means over directions and each element's atoms, are 2.17 for Ag, 2.77 for Sr and −0.89 for F. A line's dipole needn't follow from the mean Born charges, since their principal values run from 1.76 to 2.64 for Ag and from −1.62 to −0.44 for F."]}, "run_times": {"this_property": ["r²SCAN DFPT Γ-point phonons, permittivity and Born charges with their ground state (11 atoms, 5×5×5 k-mesh, further k-points of its own for the field's response): 29 s on 16 vCPUs (AMD EPYC)."]}}